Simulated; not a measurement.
{"title": "SiH₃* + H* → SiH₄(g), at two neighbouring top atoms (N–SiH₃ and N–H) on otherwise H-covered AlN(000-1)", "sort": "recombinative desorption", "process": "epitaxy on AlN from the vapour, or its doping, pretreatment or contamination", "equation": "SiH₃* + H* → SiH₄(g)", "surface": "H-covered AlN(000-1): the face that ends in N. Three top atoms in four bear H, except at the reacting site. The site is two neighbouring top atoms (N and N), of which the first bears SiH₃ and the second H. In the equation, * marks a group on the surface.", "series": [{"series": "recombinative desorption, as the reaction changes (crystal: AlN; face: (000-1); cover of the other sites: H; site: two neighbouring top atoms)", "what_changes": "the reaction", "here": "SiH₃* + H* → SiH₄(g), at two neighbouring top atoms (N–SiH₃ and N–H), with one top atom in four uncovered"}, {"series": "recombinative desorption, as the crystal changes (reaction: SiH₃* + H* → SiH₄(g); face: (000-1); cover of the other sites: H; at two neighbouring top atoms (N–SiH₃ and N–H), with one top atom in four uncovered)", "what_changes": "the crystal", "here": "AlN"}, {"series": "recombinative desorption, as the face changes (reaction: SiH₃* + H* → SiH₄(g); crystal: AlN; cover of the other sites: H)", "what_changes": "the face", "here": "(000-1), at two neighbouring top atoms (N–SiH₃ and N–H), with one top atom in four uncovered"}], "method": {"slab": "The slab has 8 atomic layers, and was built at the bulk's r²SCAN+rVV10 lattice constants. Its lowest two layers are held, as is the underside's ending of H on three dangling bonds in four and NH₃ on the fourth. The top's reconstruction and cover were chosen, and weren't tested against others. For this record DFT relaxed all but the 45 held atoms of the slab's 129 (Al₄₈SiN₅₁H₂₉), in a periodic cell of 10.75 by 10.75 Å at 120° (1.00 nm²) that is 27.5 Å high. Any DFT that went into making the slab beforehand, as for its lattice constants, was done in our DFT code, another plane-wave PAW code.", "dft": "Plane-wave PAW DFT in VASP 6.6.1, with a cutoff of 500 eV, a 2×2 mesh of k-points shifted from Γ by 0.5 and 0.5 of a step, Gaussian smearing of 0.02 eV and a dipole correction. Each gas is one molecule in a box, at the same cutoff. The PAW datasets are VASP's Al, H_GW, N_GW_new and Si, whose projectors are applied in real space on slabs. Structures were converged on r²SCAN+rVV10's own forces, to 0.03 eV/Å unless a doubt says otherwise, by our optimiser, in which a learned potential only chooses the next point. Each energy is then a single point from a fresh start, with its total moment held at a whole number. Where a closed shell on a slab had orbitals that polarise easily, or a narrow gap, a start with opposed moments was tried too, and a triplet if that won, if the gap was narrow or, in r²SCAN+rVV10, if one atom had filled and empty levels close together. A molecule with a small gap was tried at other total moments. Other methods began from r²SCAN+rVV10's moments, and on a slab kept an open shell's total. The lowest state is given, and that search can miss a lower one. The values in HSE06-D3(BJ), rev-vdW-DF2 and RPBE are such single points on r²SCAN+rVV10's structures, and not those methods' own minima or saddles. RPBE has no dispersion term, so can put a state that dispersion binds, as it does a large adsorbed molecule, far too high. Short launches in RPBE start each run, seed its spins, and print the charges of r²SCAN+rVV10's orbitals, which they then hold still. Their energies and forces, of which VASP can warn, aren't used.", "search": "Paths were searched with the potential PET-MAD (PET-MAD-S 1.6, learned from r²SCAN without spin), with D3(BJ) added. From 1 choice of reacting atoms it relaxed 96 poses with the bonds half made, tried to climb from 4 of them to saddles, and drove the bonds from 26 other starts, and found 4 paths, repeats included. 2 of the lowest paths were then tried in DFT. A path, or another reaction altogether, may exist.", "zero_point_terms": "They are harmonic, from the vibrations of 12 atoms at and around the reacting bonds, with all the others held. Each is for r²SCAN+rVV10's own states, and needn't suit a method whose value is between others. DFT's are from central differences of 0.03 Å, which soften the turning of an X–H, so that a free H₂'s or HF's reads up to about 200i cm⁻¹. "}, "known_errors": ["This sort of step missed our check against measurements. Against 6 measured barriers to the desorption of H₂ from Si, Ge and diamond, and of HCl and HBr from Ge, with zero-point terms added and the lowest of our mechanisms for each, r²SCAN+rVV10 was off by 0.33 eV on average (15% of their mean size), and too high in 4. On the same structures the error was 0.34 eV (15%) in HSE06-D3(BJ), 0.43 eV (19%) in rev-vdW-DF2, 0.49 eV (21%) in RPBE. Of 8 differences over 0.3 eV between those cases, r²SCAN+rVV10 had the right sign in 8, and was off by 0.63 eV (39%) on average. Most of the references rest on desorption peaks with an assumed prefactor, and are uncertain by about 15%. The largest misses, on diamond, are each for one mechanism. These checks, and any counts of repeated searches, are from calculations in our DFT code, another code. On our DFT code's structures for 81 cases, VASP's barriers and energies differed from that code's by a mean 0.016 eV in r²SCAN+rVV10 (1.4% of their mean size), by 0.009 eV or less in HSE06-D3(BJ) and RPBE (under 1%), and by 0.031 eV in rev-vdW-DF2 (3%). In the 38 quickest of 64 cases that were repeated whole, r²SCAN+rVV10's values differed by a median 0.013 eV (1%). But three of those searches ended with another path or site, and had values up to fourfold, or 1.5 eV, apart.", "In 94 random steps of this kind, a second search with two to four times the tries found a path more than 0.1 eV lower, or one with no barrier, in 6, where barriers averaged 1.0 eV. Six slower ones hadn't ended, and neither search can find a mechanism that wasn't among its routes.", "In our DFT code, a finer k-mesh moved barriers and reaction energies by under 0.01 eV on average (under 1%), and by 0.17 eV at most.", "Energies are electronic ones, extrapolated to no smearing, with no zero-point, thermal or entropy terms and no spin–orbit coupling. They hold for this slab and coverage, and the slab's size wasn't varied for this case."], "reacting_bonds": {"where_the_product's_search_began": "the two groups join and leave", "bonds_to_form": ["Si126–H125"], "bonds_to_break": ["N5–Si126", "N3–H125"]}, "outcome": "No path for this step was found, so the barrier is unknown. One search ended thus: “It reacted in another way first.” The product is the lowest that a separate search with the potential found, relaxed by DFT.", "values": [{"quantity": "barrier", "definition": "No path was found.", "eV": null}, {"quantity": "reaction energy", "definition": "The energy of the products apart less that of the surface before the step. It's negative where the step releases energy. The surface after is the lowest of 2 relaxed forms.", "eV": {"r²SCAN+rVV10": 5.26, "HSE06-D3(BJ)": 5.7, "rev-vdW-DF2": 5.19, "RPBE": 4.48}, "agreement": "The slab's 3 methods with dispersion agree on the sign, and span 0.51 eV, or 10% of r²SCAN+rVV10's value. RPBE, without dispersion, has the same sign as r²SCAN+rVV10.", "zero_point_term_to_add_eV": {"r²SCAN+rVV10": -0.19}}], "notes": ["HSE06-D3(BJ)'s exact exchange is on VASP's coarser grid (PRECFOCK = Fast). "], "states": {"about": "All of these are r²SCAN+rVV10's, unless a key names another method. An atom's number is its place in the cell, and a bonded neighbour is any atom within about 1.3 times the sum of the covalent radii, which at a saddle can be a mere contact. Energies count from the surface before the step, with any arriving gas far away. Stiff vibrations are the harmonic ones above 1300 cm⁻¹, of the atoms around the reacting bonds alone. An atom's moment is that within its Voronoi cell. A slab's gap and edges are those of the whole thin slab at its k-points, surface states and underside included, so they aren't the material's own. Those points omit Γ, so they can overstate even the slab's gap, and serve only to compare states. Where a molecule has no bound empty level, its LUMO is a state of its box. The dipole is the whole cell's, and is positive where its positive end is on top. Bader's charges are from VASP's smooth valence density, in basins that critic2 found, and in tests lay up to 0.23 e from those of our DFT code (about 6% of Si's, and 10% of H's). ", "in_order": [{"state": "the surface before the step", "is": "a minimum", "energy_eV": 0.0, "lengths_Å": {"Si126–H125": 3.25, "N5–Si126": 1.74, "N3–H125": 1.02}, "stiff_vibrations_per_cm": [2166, 2191, 2200, 3411], "bonded_neighbours_Å": {"N3": "H125 1.02, Al14 1.89, Al15 1.91, Al17 1.91", "N5": "Si126 1.74, Al18 1.92, Al19 1.94, Al15 1.95", "H125": "N3 1.02", "Si126": "H129 1.49, H127 1.49, H128 1.49, N5 1.74"}, "bader_charges_e": {"N3": -2.04, "N5": -2.39, "H125": 0.41, "Si126": 2.72}, "gap_eV": {"r²SCAN+rVV10": 3.83, "HSE06-D3(BJ)": 4.37}, "band_edges_from_the_vacuum_eV": {"r²SCAN+rVV10": {"highest_filled": -4.64, "lowest_empty": -0.81}, "HSE06-D3(BJ)": {"highest_filled": -5.15, "lowest_empty": -0.78}}, "dipole_e_Å": 0.81}, {"state": "the surface after the step", "is": "a minimum", "bonded_neighbours_Å": {"N3": "Al14 1.86, Al15 1.87, Al17 1.88", "N5": "Al18 1.86, Al15 1.87, Al19 1.88"}, "bader_charges_e": {"N3": -1.76, "N5": -1.76}, "moments_muB": {"cell": 2.0, "N3": 0.78, "N5": 0.78, "N27": 0.11}, "gap_eV": {"r²SCAN+rVV10": 0.56, "HSE06-D3(BJ)": 1.39}, "band_edges_from_the_vacuum_eV": {"r²SCAN+rVV10": {"highest_filled": -4.62, "lowest_empty": -4.06}, "HSE06-D3(BJ)": {"highest_filled": -5.03, "lowest_empty": -3.64}}, "dipole_e_Å": 0.81}, {"state": "the leaving gas", "is": "a molecule of SiH₄", "lengths_Å": {"Si126–H125": 1.48}, "stiff_vibrations_per_cm": [2233, 2243, 2244, 2246], "bonded_neighbours_Å": {"H125": "Si126 1.48", "Si126": "H128 1.48, H125 1.48, H127 1.48, H129 1.48"}, "bader_charges_e": {"H125": -0.65, "Si126": 2.6}, "homo_lumo_gap_eV": {"r²SCAN+rVV10": 8.75, "HSE06-D3(BJ)": 9.01}}]}, "structures": {"about": "Positions in Å of the reacting groups and the atoms that hold them, with the vacuum along +z. The slab is periodic in its plane, so two bonded atoms may be printed a cell apart. The minima and saddles are r²SCAN+rVV10's.", "the surface before the step": "N3 -0.89 1.56 16.33; N5 1.80 3.10 16.42; Al14 -1.79 0.00 15.73; Al15 0.93 1.50 15.76; Al17 -1.86 3.10 15.76; Al18 3.58 3.10 15.73; Al19 0.93 4.71 15.76; H125 -0.90 1.55 17.35; Si126 1.82 3.11 18.17; H127 2.61 4.25 18.71; H128 0.44 3.23 18.72; H129 2.41 1.86 18.72", "the surface after the step": "N3 -0.90 1.55 16.13; N5 1.79 3.11 16.13; Al14 -1.81 -0.02 15.72; Al15 0.94 1.48 15.77; Al17 -1.86 3.12 15.76; Al18 3.61 3.11 15.72; Al19 0.92 4.73 15.76"}, "run_times": ["relaxations with the learned potential PET-MAD and D3(BJ) (129 atoms): 31 s on 8 vCPUs (Intel Xeon).", "search for the step's paths with the learned potential PET-MAD and D3(BJ) (129 atoms): 6,485 s on 16 vCPUs (AMD EPYC).", "r²SCAN+rVV10 relaxation in VASP, with the learned potential PET-MAD choosing the steps, 5 runs (124 to 129 atoms): 576 to 3,124 s each on 32 vCPUs (AMD EPYC, Intel Xeon).", "r²SCAN+rVV10 single point in VASP, after a rough start in RPBE, 6 runs (124 to 129 atoms): 378 to 8,089 s each on 32 vCPUs (AMD EPYC, Intel Xeon).", "r²SCAN+rVV10 search for saddles and their ends in VASP, with the learned potential PET-MAD choosing the steps (129 atoms): 68,498 s on 32 vCPUs (AMD EPYC).", "search for the lowest product with the learned potential PET-MAD and D3(BJ) (129 atoms): 139 s on 16 vCPUs (AMD EPYC).", "r²SCAN+rVV10 relaxation of a molecule in VASP, with the learned potential PET-MAD choosing the steps (5 atoms): 148 s on 8 vCPUs (AMD EPYC).", "r²SCAN+rVV10 single point of a molecule in VASP, after a rough start in RPBE (5 atoms): 99 s on 8 vCPUs (Intel Xeon).", "rev-vdW-DF2 single point of a molecule in VASP, after a rough start in RPBE (5 atoms): 51 s on 8 vCPUs (AMD EPYC).", "RPBE single point of a molecule in VASP, after a rough start in RPBE (5 atoms): 30 s on 8 vCPUs (Intel Xeon).", "HSE06-D3(BJ) single point of a molecule in VASP, after a rough start in RPBE (5 atoms): 32 s on 8 vCPUs (AMD EPYC).", "rev-vdW-DF2 single point in VASP, after a rough start in RPBE (129 atoms): 433 s on 16 vCPUs (AMD EPYC).", "RPBE single point in VASP, after a rough start in RPBE (129 atoms): 357 s on 16 vCPUs (AMD EPYC).", "HSE06-D3(BJ) single point in VASP, after a rough start in RPBE, 2 runs (124 to 129 atoms): 3,565 to 8,789 s each on 32 vCPUs (AMD EPYC).", "rev-vdW-DF2 single point in VASP, after a rough start in RPBE (124 atoms): 897 s on 32 vCPUs (AMD EPYC).", "RPBE single point in VASP, after a rough start in RPBE (124 atoms): 674 s on 32 vCPUs (AMD EPYC).", "r²SCAN+rVV10 force constants by finite differences in VASP, 2 runs (124 to 129 atoms): 5,890 to 10,833 s each on 32 vCPUs (AMD EPYC, Intel Xeon).", "r²SCAN+rVV10 force constants by finite differences in VASP (5 atoms): 750 s on 8 vCPUs (AMD EPYC)."]}